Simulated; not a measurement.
{"formula": "BaIn2Te2Se2", "space_group": "Cccm", "property": "infrared spectrum", "method": {"name": "r²SCAN+rVV10, from the harmonic vibrations at Γ and the Born charges, with the response to a field in r²SCAN", "program": "dft", "known_error": "In our tests of r²SCAN on 200 measured infrared and Raman lines of 41 crystals, half of the frequencies were within 1.6% and nine in ten within 7%, soft ones worst, but no intensity was compared with a measurement."}, "notes": ["By symmetry, the optical modes are 5Ag + 6B1g + 5B2g + 5B3g, seen in Raman spectra alone; 3B1u + 6B2u + 6B3u, seen in infrared spectra alone; and 3Au, seen in neither.", "Only a few kinds of bond are examined in naming a mode's motion, so it may also stretch others.", "The lines are at their harmonic, transverse frequencies. Stability away from Γ wasn't calculated. Intensities are areas, averaged over directions and for a mole of the formula as it's written. A relative one has the largest as 100, and is null where symmetry forbids the line. Brackets give the direction of the field that is absorbed. Only the main shares of the kinetic energy are given.", "The values leave out spin–orbit coupling.", "The remaining notes are on the crystal's structure and ground state.", "The gap in r²SCAN+rVV10 is typically 20 to 30% too narrow, by our tests.", "With spin–orbit coupling a gap in r²SCAN+rVV10 is usually too narrow, so it needn't be nearer the real one than the gap without."], "values": {"infrared_active_lines": 15, "strongest_line_cm-1": 163, "its_intensity_km_per_mol": 350, "total_intensity_km_per_mol": 1140, "highest_polar_longitudinal_frequency_cm-1": 220, "lines": [{"frequency_cm-1": 29, "symmetry": "B3g", "relative_intensity": null, "raman_active": true, "kinetic_energy": "Te 45%, Ba 44%"}, {"frequency_cm-1": 35, "symmetry": "B3u (∥ a)", "relative_intensity": 0, "raman_active": false, "kinetic_energy": "Te 41%, In 22%, Ba 19%"}, {"frequency_cm-1": 36, "symmetry": "B2g", "relative_intensity": null, "raman_active": true, "kinetic_energy": "Te 65%, Ba 22%"}, {"frequency_cm-1": 41, "symmetry": "B2u (∥ b)", "relative_intensity": 0, "raman_active": false, "kinetic_energy": "In 42%, Te 35%, Se 23%"}, {"frequency_cm-1": 43, "symmetry": "B3g", "relative_intensity": null, "raman_active": true, "kinetic_energy": "Te 41%, In 33%, Ba 24%"}, {"frequency_cm-1": 50, "symmetry": "B3u (∥ a)", "relative_intensity": 1, "raman_active": false, "kinetic_energy": "In 38%, Ba 34%, Se 21%"}, {"frequency_cm-1": 52, "symmetry": "Au", "relative_intensity": null, "raman_active": false, "kinetic_energy": "Te 50%, In 46%"}, {"frequency_cm-1": 54, "symmetry": "B2g", "relative_intensity": null, "raman_active": true, "kinetic_energy": "Te 41%, In 37%, Ba 21%"}, {"frequency_cm-1": 58, "symmetry": "B1g", "relative_intensity": null, "raman_active": true, "kinetic_energy": "In 66%, Se 31%"}, {"frequency_cm-1": 63, "symmetry": "Ag", "relative_intensity": null, "raman_active": true, "kinetic_energy": "In 70%, Se 30%"}, {"frequency_cm-1": 64, "symmetry": "B1u (∥ c)", "relative_intensity": 3, "raman_active": false, "kinetic_energy": "Ba 60%, Te 18%"}, {"frequency_cm-1": 66, "symmetry": "B2u (∥ b)", "relative_intensity": 1, "raman_active": false, "kinetic_energy": "In 28%, Ba 27%, Te 24%"}, {"frequency_cm-1": 83, "symmetry": "B1g", "relative_intensity": null, "raman_active": true, "kinetic_energy": "Ba 94%"}, {"frequency_cm-1": 89, "symmetry": "B2g", "relative_intensity": null, "raman_active": true, "kinetic_energy": "Se 94%"}, {"frequency_cm-1": 93, "symmetry": "B3g", "relative_intensity": null, "raman_active": true, "kinetic_energy": "Se 93%"}, {"frequency_cm-1": 97, "symmetry": "B3g", "relative_intensity": null, "raman_active": true, "kinetic_energy": "Te 62%, Ba 25%"}, {"frequency_cm-1": 101, "symmetry": "B3u (∥ a)", "relative_intensity": 2, "raman_active": false, "kinetic_energy": "Te 53%, Ba 27%"}, {"frequency_cm-1": 103, "symmetry": "Au", "relative_intensity": null, "raman_active": false, "kinetic_energy": "Se 92%"}, {"frequency_cm-1": 104, "symmetry": "Ag", "relative_intensity": null, "raman_active": true, "kinetic_energy": "Te 49%, In 38%"}, {"frequency_cm-1": 105, "symmetry": "B1g", "relative_intensity": null, "raman_active": true, "kinetic_energy": "Te 56%, In 31%"}, {"frequency_cm-1": 109, "symmetry": "B1u (∥ c)", "relative_intensity": 45, "raman_active": false, "kinetic_energy": "Se 72%, Ba 23%"}, {"frequency_cm-1": 110, "symmetry": "B2u (∥ b)", "relative_intensity": 18, "raman_active": false, "kinetic_energy": "Te 42%, Ba 39%"}, {"frequency_cm-1": 116, "symmetry": "B2g", "relative_intensity": null, "raman_active": true, "kinetic_energy": "Ba 46%, Te 35%"}, {"frequency_cm-1": 132, "symmetry": "B3u (∥ a)", "relative_intensity": 8, "raman_active": false, "kinetic_energy": "Te 64%, Se 25%"}, {"frequency_cm-1": 140, "symmetry": "B2u (∥ b)", "relative_intensity": 14, "raman_active": false, "kinetic_energy": "Te 62%, Se 17%, Ba 15%"}, {"frequency_cm-1": 145, "symmetry": "B3g", "relative_intensity": null, "raman_active": true, "kinetic_energy": "Te 51%, In 48%"}, {"frequency_cm-1": 151, "symmetry": "B2g", "relative_intensity": null, "raman_active": true, "kinetic_energy": "Te 57%, In 37%"}, {"frequency_cm-1": 157, "symmetry": "Ag", "relative_intensity": null, "raman_active": true, "kinetic_energy": "Se 47%, Te 40%"}, {"frequency_cm-1": 159, "symmetry": "B1g", "relative_intensity": null, "raman_active": true, "kinetic_energy": "Se 54%, Te 32%"}, {"frequency_cm-1": 163, "symmetry": "B3u (∥ a)", "relative_intensity": 100, "raman_active": false, "kinetic_energy": "Se 52%, In 45%", "motion": "stretches In–Se"}, {"frequency_cm-1": 164, "symmetry": "B2u (∥ b)", "relative_intensity": 8, "raman_active": false, "kinetic_energy": "Se 52%, In 45%", "motion": "stretches In–Se"}, {"frequency_cm-1": 166, "symmetry": "Ag", "relative_intensity": null, "raman_active": true, "kinetic_energy": "Se 64%, In 32%", "motion": "stretches In–Se"}, {"frequency_cm-1": 167, "symmetry": "B1g", "relative_intensity": null, "raman_active": true, "kinetic_energy": "Se 60%, In 32%", "motion": "stretches In–Se"}, {"frequency_cm-1": 167, "symmetry": "B1u (∥ c)", "relative_intensity": 49, "raman_active": false, "kinetic_energy": "In 53%, Te 47%"}, {"frequency_cm-1": 185, "symmetry": "Au", "relative_intensity": null, "raman_active": false, "kinetic_energy": "In 54%, Te 41%"}, {"frequency_cm-1": 204, "symmetry": "B3u (∥ a)", "relative_intensity": 37, "raman_active": false, "kinetic_energy": "Se 54%, In 46%", "motion": "stretches In–Se"}, {"frequency_cm-1": 205, "symmetry": "B2u (∥ b)", "relative_intensity": 38, "raman_active": false, "kinetic_energy": "Se 54%, In 45%", "motion": "stretches In–Se"}, {"frequency_cm-1": 223, "symmetry": "B1g", "relative_intensity": null, "raman_active": true, "kinetic_energy": "In 52%, Se 42%", "motion": "stretches In–Se"}, {"frequency_cm-1": 224, "symmetry": "Ag", "relative_intensity": null, "raman_active": true, "kinetic_energy": "In 47%, Se 46%", "motion": "stretches In–Se"}]}, "structure": {"cell": {"a": 7.017, "b": 11.779, "c": 11.765}, "sites": [["Ba", "4a", 0, 0, 0.25], ["In", "8l", 0.009, 0.2682, 0], ["Te", "8k", 0.25, 0.25, 0.3194], ["Se", "8l", 0.2217, 0.081, 0]], "relaxed_in": "r²SCAN+rVV10", "starting_structure": "a calculated one, made by putting other elements into a structure from the Materials Project or the Crystallography Open Database and relaxing it with the learned potential PET-OMat"}, "ground_state": {"method": "r²SCAN+rVV10", "program": "dft", "energy_above_hull_meV_per_atom": 17, "magnetic_order": "none"}, "notes_on_the_results": {"notes": ["The Born charges, as means over directions and each element's atoms, are 2.70 for Ba, 2.78 for In, −1.88 for Te and −2.25 for Se. A line's dipole needn't follow from the mean Born charges, since their principal values run from 2.01 to 3.15 for Ba, from 1.94 to 3.81 for In, from −2.23 to −1.28 for Te and from −2.79 to −1.93 for Se."]}, "run_times": {"this_property": ["r²SCAN+rVV10 finite-difference Γ-point phonons with their ground state (14 atoms, 32 k-points): 69 s on 16 vCPUs (AMD EPYC).", "r²SCAN DFPT permittivity and Born charges with their ground state (14 atoms, 32 k-points, further k-points of its own for the field's response): 63 s on 16 vCPUs (AMD EPYC).", "Together these used 35 vCPU-minutes."]}}